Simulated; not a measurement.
{"formula": "InPO4", "space_group": "Pnma", "property": "orbital make-up of the electronic states", "method": {"name": "r²SCAN, with Löwdin's projections of the states", "program": "our DFT code", "known_error": "In our tests on 61 crystals, our DFT code and VASP agreed within 0.05 eV on a centre and 1 point on a share nine times in ten, but another choice of orbitals often changes a share by 10 to 60% of itself, and typically moves a centre by 0.1 eV, or by 0.3 for an early metal's d and 0.7 for a metal's p."}, "notes": ["Our DFT code projects the states on free atoms' orbitals, made orthogonal by Löwdin's method, and our own script averages over energy, so counts and shares are approximate.", "A shell's centre is the mean energy of the middle 80% of its filled states, over all its element's atoms, and its marks are the means around their 10% and 90% points. Its count includes its share of the bonds, so a formally empty shell has one too.", "What a shell has below the lowest energy that is counted, as in the 2s bands of N, O and F, is left out, so its count can be short.", "Energies are from the valence-band top, and states are counted down to −12 eV, or −17 for In 5s. A shell may have gaps between its marks, so its centre is a mean and needn't be a level. Weight in a distant band can pull a mark far out, and the centre too.", "The shares of the highest filled and the lowest empty state are means over any states that are degenerate with them. Those within 0.3 eV can differ, since a flatter band nearby can outweigh that state.", "The rest of the states lies in shells that aren't named, such as most elements' outer s, or in no orbital, as between the atoms.", "These states are calculated without spin–orbit coupling, which would split In 5p.", "The remaining notes are on the crystal's structure and ground state.", "A real form can lie above another if it is made at high pressure or temperature. DFT can also misrank two forms, as r²SCAN puts rutile above anatase, and hcp Co above bcc.", "The gap in r²SCAN is typically 20 to 30% too narrow, by our tests."], "values": {"filled_shells": {"In 5s": {"electrons_per_atom": 0.5, "centre_eV": -5.96, "lower_mark_eV": -8.3, "upper_mark_eV": -2.7}, "In 5p": {"electrons_per_atom": 0.7, "centre_eV": -4.39, "lower_mark_eV": -7.5, "upper_mark_eV": -1.9}, "P 3p": {"electrons_per_atom": 1.0, "centre_eV": -4.86, "lower_mark_eV": -6.3, "upper_mark_eV": -2.6}, "O 2p": {"electrons_per_atom": 5.0, "centre_eV": -2.62, "lower_mark_eV": -6.2, "upper_mark_eV": -0.4}}, "shares_within_0.3_eV_of_the_valence_band_top_percent": {"O 2p": 98, "the rest": 2}, "shares_within_0.3_eV_of_the_conduction_band_bottom_percent": {"In 5s": 58, "O 2p": 6, "In 5p": 2, "P 3p": 2, "the rest": 32}, "shares_of_the_highest_filled_state_percent": {"O 2p": 97, "the rest": 2}, "shares_of_the_lowest_empty_state_percent": {"In 5s": 61, "O 2p": 4, "P 3p": 2, "the rest": 34}}, "structure": {"cell": {"a": 8.926, "b": 6.923, "c": 4.829}, "sites": [["In", "4a", 0, 0, 0], ["P", "4c", 0.1774, 0.25, 0.4822], ["O", "4c", 0.1219, 0.25, 0.7877], ["O", "4c", 0.3527, 0.25, 0.4611], ["O", "8d", 0.1256, 0.0639, 0.3459]], "relaxed_in": "r²SCAN", "starting_structure": "a calculated one from the Materials Project"}, "ground_state": {"method": "r²SCAN", "program": "our DFT code", "energy_above_hull_meV_per_atom": 6, "magnetic_order": "none"}, "notes_on_the_results": {"notes": ["The remaining notes are on the crystal's structure and ground state.", "The crystal lies 6 meV per atom above another structure of this formula, a measured one (COD 2310636) in space group Cmcm."]}, "run_times": {"this_property": ["Our DFT code, r²SCAN single point with density of states (24 atoms, 60 k-points, 672-point k-mesh for the density of states): 25 s on 16 vCPUs (AMD EPYC)."]}}